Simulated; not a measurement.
{"film": "amorphous In–Ga–Zn oxide (In:Ga:Zn = 2:1:2)", "defect": "one H in an oxygen vacancy", "method": "Plane-wave PAW DFT in VASP 6.6.1, with the potentials In_d, Ga_d_GW, Zn, O and H, at 450 eV, in a periodic amorphous cell of about 72 metal atoms, made self-consistent at the one k-point (¼, ¼, ¼). Each run begins with a rough one in PBEsol, which in a charged cell gives a BRMIX warning, as it starts from neutral atoms. Every run is a single point at a structure that r²SCAN relaxed in our DFT code, in a cell that a learned potential had quenched. A defect's structure is a minimum from a search about one site. It needn't be the lowest there, nor its charge the stable one. The cell has one defect for about 100 O, and a uniform background cancels any charge. Its O are matched to the perfect film's by the least movement, which also names any vacant site, and a distance from the defect is from the nearest of that site and its H. r²SCAN and LAK are meta-GGAs, and HSE06 is a screened hybrid. A quadrupole coupling, as NMR sees it, is C_Q = eQV_zz/h, where V_zz is the largest principal value in size of the electric field gradient at the nucleus, with the atoms at rest and no spin. η is that tensor's asymmetry, from 0 to 1, and near 1 the sign of C_Q means little. Q is 2.85783 for ²H, −25.58 for ¹⁷O, 772 for ¹¹⁵In, 107 for ⁷¹Ga and 122 for ⁶⁷Zn, in mb (Pyykkö, Mol. Phys. 116, 1328, 2018), the last good to 8%. The cores are frozen, so their polarisation is left out. The atoms described are any H, any hydroxyl's O, the nearest metal to any H on metal and, where electrons are trapped, the nearby metal or pair of metals whose spheres gain most s electrons in r²SCAN. Beside an H, those must also match the metals that hold the electrons in our DFT code. If that leaves no O or no metal, the most changed one is added, which is that within 4 Å whose 1s level the defect moves most, up or down. In, Ga and Zn count as bonded to O within 2.65, 2.35 and 2.5 Å, and to H within 2.45, 2.2 and 2.25, and H to O within 1.3.", "film's_making": "The film is modelled by 7 cubic, periodic and stoichiometric cells of 161 atoms, with no surface and no hydrogen of their own. A learned potential cooled each from a melt, at 10 K/ps from 1,900 to 700 K, at no pressure. 1 more of this film's cells was dropped for beginning to crystallise. r²SCAN relaxed the cells to zero pressure, though a cube keeps a shear stress of about 1 GPa, and aged them: it put a vacancy (neutral, and +2) or a proton at each O, or a hydride beside each metal atom, relaxed, undid that and relaxed again, and kept any form that was over 0.04 eV lower with no O–O or metal–metal bond. A wider search can still find lower ones. A sputtered or ALD film isn't made so, and its structure may differ.", "known_errors": "Against PySCF's r²SCAN with all electrons in 11 small molecules, the gradients at In, Ga and Zn were on average 10 to 12% too small with the usual potentials, and 2 to 4% with semicore ones, which free the next s and p shells. With either they were about 4% too small at O, and 3% too large at H. In four cells of amorphous InGaZnO₄, semicore potentials raised In's by 10%, Ga's by 9% and Zn's by 4%. No value here is corrected for that. In five defects' cells with the usual potentials, a cutoff of 600 eV or four k-points moved an element's in r²SCAN by under 1% on average. No larger cell was tried, and no second code has repeated a film.", "lab_check": "Against seven measured couplings of Zn, Ga and O in crystalline oxides and hydroxides, r²SCAN's median miss was 20%, which misses our bar of 15%, LAK's 20% and HSE06's 18%. r²SCAN's were 20 to 26% too small at three Ga, 43% at the one Zn, and up to 17% too large at three O. With semicore potentials, which we tried afterwards, its median miss was 18%. We found none at In or H, or in a film.", "series": "Quadrupole couplings: single H atoms in oxygen vacancies in amorphous In–Ga–Zn oxide (In:Ga:Zn = 2:1:2)", "cell": {"name": "cell 3, site 116", "atoms_with_no_defect": "In28 Ga14 Zn28 O91", "side_Å": 12.62, "film's_density_g/cm³": 6.03}, "charge": "+1", "hydrogen_is": "H on metal", "metals_about_the_vacant_site_in_the_perfect_film": "In3Ga", "atoms_within_4_Å_of_the_defect_or_described_below,_by_their_numbers_in_this_cell,_xyz_in_Å": "the vacant site: 0.19 0.01 0.17; H 160: 0.00 0.00 0.00; Ga 41: -0.94 0.21 -1.24; O 120: 1.30 0.72 2.04; In 1: -0.68 -0.01 2.37; In 21: 1.35 2.22 0.19; In 25: 1.71 -1.96 0.41; O 124: 0.24 -1.98 1.90; O 113: 2.37 1.15 -1.34; O 87: -2.72 0.60 -0.80; O 70: -1.29 -1.35 -2.23; O 101: -0.49 2.85 -0.49; O 84: 1.59 -1.95 -1.57; O 107: -0.33 1.26 -2.70; O 105: -2.03 1.57 1.73; O 73: -2.45 -1.13 1.87; Ga 36: -3.24 0.35 1.06; O 82: 3.51 -1.02 0.88; Zn 46: 1.52 1.17 -3.17; Zn 69: 3.80 -0.14 -0.79; Zn 57: 3.08 -0.14 2.61; Zn 45: -1.12 -3.41 1.40; In 20: 0.04 -3.11 -2.36", "nuclei": [{"nucleus": "²H of atom 160", "is": "an H on metal", "neighbours_(and_how_many_O_each_metal_has)": "Ga at 1.57 Å (3 O); nearest O at 2.52 and 2.76 Å", "C_Q_MHz": {"r²SCAN": 0.073, "LAK": 0.076, "HSE06": 0.074}, "η": {"r²SCAN": 0.0, "LAK": 0.0, "HSE06": 0.0}}, {"nucleus": "¹⁷O of atom 120", "is": "the most changed O within 4 Å", "neighbours_(and_how_many_O_each_metal_has)": "Zn at 2.05 Å (4 O), Zn at 2.06 Å (4 O), In at 2.13 Å (5 O), In at 2.38 Å (5 O)", "from_the_defect_Å": 2.29, "in_the_perfect_film": "Zn at 1.95 Å (4 O), Zn at 1.96 Å (4 O), In at 2.16 Å (6 O), In at 2.51 Å (5 O)", "moved_from_there_Å": 0.39, "in_the_perfect_film_in_r²SCAN": {"C_Q_MHz": -3.8, "η": 0.58}, "C_Q_MHz": {"r²SCAN": -2.86, "LAK": -2.8, "HSE06": -2.89}, "η": {"r²SCAN": 0.57, "LAK": 0.58, "HSE06": 0.62}}, {"nucleus": "⁷¹Ga of atom 41", "is": "the nearest metal to an H on metal", "neighbours": "O at 1.88, 1.88 and 1.90 Å; H at 1.57 Å; nearest metal In at 2.98 Å", "from_the_defect_Å": 1.57, "in_the_perfect_film": "O at 1.82, 1.86, 1.87 and 1.90 Å; nearest metal In at 2.96 Å", "moved_from_there_Å": 0.04, "in_the_perfect_film_in_r²SCAN": {"C_Q_MHz": -11.8, "η": 0.68}, "C_Q_MHz": {"r²SCAN": -17.2, "LAK": -17.1, "HSE06": -17.5}, "η": {"r²SCAN": 0.47, "LAK": 0.48, "HSE06": 0.48}}], "other_atoms_within_4_Å": {"columns": "the atom (and its neighbours), its distance from the defect in Å, C_Q in MHz in the perfect film in r²SCAN, the same here in r²SCAN, LAK and HSE06, and η here in r²SCAN", "rows": ["In 1 (5 O, was 6 O) 2.37 120 115 112 121 0.77", "In 21 (5 O) 2.50 -219 -261 -260 -275 0.64", "In 25 (4 O, was 5 O) 2.50 -199 -255 -253 -270 0.87", "O 124 (In3Zn) 2.64 -1.44 -1.84 -1.79 -1.91 0.63", "O 113 (In2Zn2) 2.88 -1.48 -1.92 -1.84 -2.00 0.74", "O 87 (Ga2Zn2) 2.90 2.46 2.53 2.41 2.63 0.70", "O 70 (In2GaZn) 2.90 3.05 2.89 2.80 2.99 0.44", "O 101 (In3) 2.93 5.69 5.26 4.89 5.53 0.35", "O 84 (In3) 2.97 5.49 5.42 4.94 5.73 0.86", "O 107 (In2GaZn) 2.99 -3.73 -3.41 -3.35 -3.50 0.62", "O 105 (In2Ga) 3.10 5.73 5.75 5.37 5.95 0.07", "O 73 (InGaZn) 3.28 4.29 4.38 4.02 4.64 0.13", "Ga 36 (4 O) 3.43 26.5 24.6 24.8 25.6 0.88", "O 82 (In2Zn2) 3.55 2.37 1.98 1.89 2.06 0.86", "Zn 46 (4 O) 3.70 -25.9 -25.3 -25.6 -26.3 0.85", "Zn 69 (4 O) 3.73 19.8 18.4 18.8 18.8 0.46", "Zn 57 (4 O) 3.78 -13.8 8.6 9.0 9.0 0.73", "Zn 45 (4 O) 3.86 18.2 18.3 18.8 18.7 0.82", "In 20 (6 O) 3.91 -147 -131 -129 -137 0.37"]}, "run_times": ["r²SCAN ground state, with core levels and field gradients, in VASP, 2 runs (161 atoms): 564 to 828 s each on 16 vCPUs (AMD EPYC).", "LAK ground state, with core levels and field gradients, in VASP (161 atoms): 556 s on 16 vCPUs (Intel Xeon).", "HSE06 ground state, with core levels and field gradients, in VASP (161 atoms): 1,994 s on 16 vCPUs (AMD EPYC)."]}